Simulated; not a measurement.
{"series": "Loss of Me from AlMeₙF₃₋ₙ as a radical, in the gas", "what_changes": "the number of Me ligands, n", "about": "These values are gathered from the members' own records, and the series may have further members that aren't given here. A pair of members is compared in the methods that have both. The methods disagree on it if two put it in opposite orders, each by more than any stated margin, and it's otherwise too close to tell if one is within that margin. Signs are counted likewise. A percentage is null where the mean size is within the margin. Agreement between methods doesn't show that they're right.", "quantities": [{"quantity": "the reaction's enthalpy at 298 K, in kJ/mol", "methods_and_checks": ["Single points, in Gaussian bases, on PBE0-D3(BJ) structures, with shared vibrational and spin–orbit terms. CCSD(T) is in a triple-zeta basis, with MP2's correction to quadruple zeta. A member may never have been made. The check that follows covers only the members that are marked as within it. On 36 measured main-group bond enthalpies (nearly all to H, halogens or alkyls, and none of them to Ga or In), ωB97M-V is off by a mean of 10 kJ/mol (3.1%), and passes the marks that were set beforehand."], "members": [{"member": "AlMeF2", "ωB97M-V": 366.4, "PBE0-D3(BJ)": 343.7, "r²SCAN-D4": 330.1, "ωB97M(2)": 355.4, "CCSD(T)": 353.9}, {"member": "AlMe2F", "ωB97M-V": 357.6, "PBE0-D3(BJ)": 334.9, "r²SCAN-D4": 322.5, "ωB97M(2)": 352.5, "CCSD(T)": 347.1}, {"member": "AlMe3", "ωB97M-V": 356.5, "PBE0-D3(BJ)": 332.0, "r²SCAN-D4": 319.8, "ωB97M(2)": 351.7, "CCSD(T)": 344.5}], "agreement": {"margin": 4.0, "all methods": {"on_each_member's_sign": {"agree": 3, "disagree": 0}, "on_each_pair's_order": {"agree": 0, "disagree": 0, "too_close_to_tell": 3}}, "PBE0-D3(BJ) against ωB97M-V": {"on_each_member's_sign": {"agree": 3, "disagree": 0}, "on_each_pair's_order": {"agree": 2, "disagree": 0, "too_close_to_tell": 1}, "mean_difference": -23.3, "mean_absolute_difference_as_percent_of_the_mean_size": 6.5, "mean_absolute_difference_in_changes_between_members_as_percent_of_their_mean_size": 18.2}, "r²SCAN-D4 against ωB97M-V": {"on_each_member's_sign": {"agree": 3, "disagree": 0}, "on_each_pair's_order": {"agree": 2, "disagree": 0, "too_close_to_tell": 1}, "mean_difference": -36.0, "mean_absolute_difference_as_percent_of_the_mean_size": 10.0, "mean_absolute_difference_in_changes_between_members_as_percent_of_their_mean_size": 16.2}, "ωB97M(2) against ωB97M-V": {"on_each_member's_sign": {"agree": 3, "disagree": 0}, "on_each_pair's_order": {"agree": 0, "disagree": 0, "too_close_to_tell": 3}, "mean_difference": -6.97, "mean_absolute_difference_as_percent_of_the_mean_size": 1.9, "mean_absolute_difference_in_changes_between_members_as_percent_of_their_mean_size": 62.6}, "CCSD(T) against ωB97M-V": {"on_each_member's_sign": {"agree": 3, "disagree": 0}, "on_each_pair's_order": {"agree": 2, "disagree": 0, "too_close_to_tell": 1}, "mean_difference": -11.7, "mean_absolute_difference_as_percent_of_the_mean_size": 3.2, "mean_absolute_difference_in_changes_between_members_as_percent_of_their_mean_size": 20.2}}}, {"quantity": "the length of the bond that breaks, in Å", "methods_and_checks": ["Relaxed in PBE0-D3(BJ), in the DFT code. On 33 measured gas-phase bond lengths, PBE0-D3(BJ) is off by a mean of 0.009 Å (0.5%), and passes the marks that were set beforehand."], "members": [{"member": "AlMeF2", "PBE0-D3(BJ)": 1.924}, {"member": "AlMe2F", "PBE0-D3(BJ)": 1.942}, {"member": "AlMe3", "PBE0-D3(BJ)": 1.958}]}]}